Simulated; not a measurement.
{"molecule": "Mo(C2H4)(CO)3", "what": "How tricarbonyl(ethylene)molybdenum ionises, takes up an electron and breaks into ions, in the gas", "formula": "C5H4MoO3", "ligands": {"C2H4": "ethylene", "CO": "carbonyl"}, "about": "Each species is calculated as one molecule in vacuum, in its lowest form found. Molecules are chosen to fill series, and some have never been made.", "series": ["The ions of M(C2H4)(CO)3, in the gas", "The ions of Mo(CO)3L (L neutral), in the gas", "The ions of Mo(C2H4)(CO)ₙ, in the gas", "Ions by the loss of C2H4 from M(C2H4)(CO)3, in the gas", "Ions by the loss of L from Mo(CO)3L (L neutral), in the gas", "Ions by the loss of C2H4 from Mo(C2H4)(CO)ₙ, in the gas", "Ions by the loss of CO from M(C2H4)(CO)3, in the gas", "Ions by the loss of CO from Mo(CO)3L (L neutral), in the gas", "Ions by the loss of CO from Mo(C2H4)(CO)ₙ, in the gas"], "method": {"program": "PySCF 2.15.1, with density fitting. Our own code converges most of its orbitals, by direct minimisation, moves the atoms, and does some of its sums in a faster order.", "structures": "Relaxed in ωB97X-D3(BJ) and def2-TZVP (def2-SVP on C and H past 12 atoms), with core potentials beyond Kr, and with diffuse s and p functions for an anion. Differences of its forces gave the harmonic vibrations. Hirshfeld's charges and spins rest on spherical, spin-restricted Hartree–Fock atoms in their ground configurations, with fractional fillings.", "search": "A neutral's shapes, conformers and spins were searched with the learned potential OrbMol-v2, and then with DFT. Each ion was relaxed in its likely spins, first in def2-SVP, from the neutral's structure, from forms that the potential proposed and, with up to 8 atoms, from stretched and bent ones. It's the lowest form that any start reached, even if its bonds changed. Other isomers weren't searched for, and may lie lower.", "energies": "Differences of single points on those structures, with all electrons and scalar relativity (X2C), in x2c-TZVPPall with diffuse s, p and d functions (on H, x2c-TZVPall with a diffuse s). Each electronic state is the lowest found in ωB97X-D3(BJ), and the other methods start from it. Open shells are unrestricted, and so is a singlet where that was found to lower it. The main method is ωB97M-V, whose VV10 term is added after convergence, and B2GP-PLYP is a double hybrid. Each species has the spin that is lowest in ωB97M-V, unless all three other functionals put another lower. PBE0, and r²SCAN more so, tend to spread a hole or an extra electron too widely, which makes such ions too stable. An anion counts only if it holds its electron, in ωB97M-V and at its own structure, since the energy of one that doesn't depends on the basis.", "CCSD(T)": "On BHandHLYP's determinant of the same state, in x2c-QZVPPall with diffuse s to f functions (on H, x2c-TZVPPall with diffuse s and p). The empty orbitals are cut to the natural ones with fillings over about 10⁻⁴, and MP2 adds the rest. The valence is correlated, with the outer core of groups 1 to 12 and the filled d shell of groups 13 and 14. It isn't extrapolated to a complete basis.", "shared_terms": "Every method's value includes the same spin–orbit shift, from two-component X2C with Boettger's screening, in a split-valence basis, with 30% exact and 70% non-collinear Slater exchange, whose spin part is scaled where a transition metal's spin would otherwise change. In tests that scaling itself lowered a state by up to 0.14 eV (2% of an ionisation energy), and which states had it isn't recorded. The shift can also miss much of a degenerate level's lowering, which matters most in small radicals of heavy metals. Adiabatic values and thresholds are for 0 K, with the same unscaled zero-point energies. Vertical ones have none. An affinity is positive where the anion lies below the neutral.", "neutrals_whose_search_was_refined_in_PBE0-D3(BJ)_in_dft": ["Mo(CO)3", "C2H4", "CO"]}, "checks_against_measurements": ["On 24 measured vertical ionisation energies of transition metals' compounds (d⁰ and d¹⁰ halides and oxides, metallocenes and two carbonyls), ωB97M-V is off by a mean of 0.22 eV (2.3%), which passes the limit of 5% that was set beforehand, as do its trends. It had no case like this one, so this counts as unchecked.", "On 23 measured adiabatic ionisation energies of transition metals' compounds (small oxides, carbonyls, Cp compounds and three monofluorides), ωB97M-V is off by a mean of 0.22 eV (2.9%), which passes the limit of 5% that was set beforehand, as do its trends. It had no case like this one, so this counts as unchecked.", "On 36 measured adiabatic electron affinities of transition metals' compounds (mostly oxides and carbonyls, with only two halides), ωB97M-V is off by a mean of 0.20 eV (9.8%), which passes the limit of 12% that was set beforehand, as do its trends. It had no case like this one, so this counts as unchecked.", "On 14 measured vertical detachment energies (two thirds of them of metal halides' closed-shell anions), ωB97M-V is off by a mean of 0.13 eV (2.7%), but that is too few to judge. It gave no value for 1 more. Its mean signed error is -2.0%, and its largest is 0.22 eV. Its differences between related molecules are 17% off, and 5 of the 5 that are clearly not zero have the right sign. The other methods' mean errors are PBE0-D3(BJ) 11.1% on 14, r²SCAN-D4 15.0% on 14, B2GP-PLYP-D3(BJ) 5.4% on 14, CCSD(T) 1.2% on 14.", "On 16 measured thresholds of dissociative ionisation (of halomethanes, three hydrides and three carbonyls), ωB97M-V is off by a mean of 0.25 eV (2.1%), which passes the limit of 3% that was set beforehand, as do its trends. It had no case like this one, so this counts as unchecked.", "Vertical affinities and the other thresholds have no check of their own."], "check_of_the_search": "120 of these molecules, of up to 25 atoms, were drawn at random and calculated again from other starts, with twice the search. Of 63 main-group ones, 59 kept their ionisation energies and adiabatic affinity within 0.05 eV (about 0.5% of an ionisation energy), and in 1 a value changed by over 0.2 eV or only one search found the ion. Of 57 with a transition metal, 54 kept their ionisation energies and adiabatic affinity within 0.05 eV (about 0.5% of an ionisation energy), and in none a value changed by over 0.2 eV or only one search found the ion.", "check_in_a_second_code": "Psi4 1.11 repeated ωB97M-V's single points for 56 small molecules drawn at random, from its own first guess and with no search for the electronic state. Of 99 adiabatic ionisation energies and affinities, 88 agree within 0.02 eV (about 0.2% of an ionisation energy, or 1% of an affinity), and 9 differ by over 0.1 eV. In 8 of those Psi4's total energies are the higher, as they would be if it stopped in a higher state. The median difference is 0.3 meV. ", "doubts": ["Some of these results are doubtful; see the notes after them."], "ionisation": {"vertical_ionisation_energy": {"eV": {"ωB97M-V": 7.62, "PBE0-D3(BJ)": 7.84, "r²SCAN-D4": 7.91, "B2GP-PLYP-D3(BJ)": 7.98, "CCSD(T)": 7.83}, "agreement": "They agree on its sign, and span 0.36 eV (5% of ωB97M-V's).", "of_which_eV": {"spin–orbit": 0.0}}, "adiabatic_ionisation_energy": {"eV": {"ωB97M-V": 7.25, "PBE0-D3(BJ)": 7.61, "r²SCAN-D4": 7.75, "B2GP-PLYP-D3(BJ)": 7.74, "CCSD(T)": 7.57}, "agreement": "They agree on its sign, and span 0.50 eV (7% of ωB97M-V's).", "of_which_eV": {"zero-point": -0.01, "spin–orbit": 0.0}}, "the_ion's_relaxation_from_the_neutral's_structure_in_ωB97M-V_eV": -0.36, "the_orbital_that_is_emptied_in_ωB97M-V": {"percent_on": {"Mo 4d": 67, "O 2p": 17, "C 2p": 13}, "rms_radius_Å": 1.7, "without_that_electron_it_is_a": "doublet"}}, "attachment": {"vertical_electron_affinity": {"eV": {"ωB97M-V": 1.19, "PBE0-D3(BJ)": 1.33, "r²SCAN-D4": 1.38, "B2GP-PLYP-D3(BJ)": 1.33, "CCSD(T)": 1.32}, "agreement": "They agree on its sign, and span 0.19 eV (16% of ωB97M-V's).", "of_which_eV": {"spin–orbit": 0.0}}, "adiabatic_electron_affinity": {"eV": {"ωB97M-V": 1.45, "PBE0-D3(BJ)": 1.61, "r²SCAN-D4": 1.71, "B2GP-PLYP-D3(BJ)": 1.59, "CCSD(T)": 1.6}, "agreement": "They agree on its sign, and span 0.26 eV (18% of ωB97M-V's).", "of_which_eV": {"zero-point": 0.08, "spin–orbit": 0.0}}, "anion's_vertical_detachment_energy": {"eV": {"ωB97M-V": 1.84, "PBE0-D3(BJ)": 1.95, "r²SCAN-D4": 1.96, "B2GP-PLYP-D3(BJ)": 1.94, "CCSD(T)": 1.91}, "agreement": "They agree on its sign, and span 0.12 eV (7% of ωB97M-V's).", "of_which_eV": {"spin–orbit": 0.0}}, "the_ion's_relaxation_from_the_neutral's_structure_in_ωB97M-V_eV": -0.19, "the_extra_electron's_orbital_in_the_relaxed_anion_in_ωB97M-V": {"percent_on": {"C 2p": 50, "Mo 4d": 25, "O 2p": 12, "beyond the free atoms' filled and partly filled shells": 6}, "rms_radius_Å": 2.2, "without_that_electron_it_is_a": "singlet"}}, "breaking": {"a_threshold_is": "The least energy that an electron has to bring, for two parts at rest in their lowest forms. An ion can appear later than that, since no barrier or rate of breaking is calculated, and attachment happens only at the molecule's resonances, which aren't calculated either. A negative threshold means that the step gives out energy. To break a bond into neutrals or an ion pair, an electron usually has to excite the molecule first, which can take several eV more than the energy given. Only the breaks that are listed were calculated, and another, such as one within a ligand or the loss of H2 or HX, may need less.", "breaks": [{"parts": [{"species": "Mo(CO)3", "name": "tricarbonylmolybdenum", "spins": {"Mo(CO)3": "singlet", "Mo(CO)3⁺": "doublet", "Mo(CO)3⁻": "doublet"}, "in_ωB97M-V_eV": {"adiabatic ionisation energy": 7.71, "adiabatic electron affinity": 1.08}}, {"species": "C2H4", "name": "ethylene", "spins": {"C2H4": "singlet", "C2H4⁺": "doublet"}, "in_ωB97M-V_eV": {"adiabatic ionisation energy": 10.23}, "notes": ["No form of C2H4⁻ was found that holds its electron and lies less than 1 eV above C2H4, in ωB97X-D3(BJ) and without zero-point energy."]}], "thresholds": [{"bond dissociation energy at 0 K": "Mo(C2H4)(CO)3 → Mo(CO)3 + C2H4", "eV": {"ωB97M-V": 1.24, "PBE0-D3(BJ)": 1.34, "r²SCAN-D4": 1.34, "B2GP-PLYP-D3(BJ)": 1.34, "CCSD(T)": 1.26}, "agreement": "They agree on its sign, and span 0.10 eV (8% of ωB97M-V's).", "of_which_eV": {"zero-point": -0.05, "spin–orbit": 0.0}}, {"dissociative ionisation": "e⁻ + Mo(C2H4)(CO)3 → Mo(CO)3⁺ + C2H4 + 2 e⁻", "eV": {"ωB97M-V": 8.96, "PBE0-D3(BJ)": 9.41, "r²SCAN-D4": 9.55, "B2GP-PLYP-D3(BJ)": 9.6, "CCSD(T)": 9.34}, "agreement": "They agree on its sign, and span 0.64 eV (7% of ωB97M-V's).", "of_which_eV": {"zero-point": -0.07, "spin–orbit": 0.0}, "dissociation_energy_of_Mo(C2H4)(CO)3⁺_into_these_in_ωB97M-V_eV": 1.71}, {"dissociative ionisation": "e⁻ + Mo(C2H4)(CO)3 → Mo(CO)3 + C2H4⁺ + 2 e⁻", "eV": {"ωB97M-V": 11.48, "PBE0-D3(BJ)": 11.55, "r²SCAN-D4": 11.51, "B2GP-PLYP-D3(BJ)": 11.62, "CCSD(T)": 11.72}, "agreement": "They agree on its sign, and span 0.24 eV (2% of ωB97M-V's).", "of_which_eV": {"zero-point": -0.12, "spin–orbit": 0.0}, "dissociation_energy_of_Mo(C2H4)(CO)3⁺_into_these_in_ωB97M-V_eV": 4.23}, {"dissociative attachment": "e⁻ + Mo(C2H4)(CO)3 → Mo(CO)3⁻ + C2H4", "eV": {"ωB97M-V": 0.17, "PBE0-D3(BJ)": 0.06, "r²SCAN-D4": -0.01, "B2GP-PLYP-D3(BJ)": 0.01, "CCSD(T)": -0.1}, "agreement": "They disagree on its sign, and span 0.27 eV (159% of ωB97M-V's).", "of_which_eV": {"zero-point": -0.06, "spin–orbit": -0.01}, "dissociation_energy_of_Mo(C2H4)(CO)3⁻_into_these_in_ωB97M-V_eV": 1.62}, {"ion pair": "e⁻ + Mo(C2H4)(CO)3 → Mo(CO)3⁻ + C2H4⁺ + e⁻", "eV": {"ωB97M-V": 10.4, "PBE0-D3(BJ)": 10.27, "r²SCAN-D4": 10.16, "B2GP-PLYP-D3(BJ)": 10.29, "CCSD(T)": 10.37}, "agreement": "They agree on its sign, and span 0.24 eV (2% of ωB97M-V's).", "of_which_eV": {"zero-point": -0.13, "spin–orbit": -0.01}}]}, {"parts": [{"species": "Mo(C2H4)(CO)2", "name": "dicarbonyl(ethylene)molybdenum", "spins": {"Mo(C2H4)(CO)2": "singlet", "Mo(C2H4)(CO)2⁺": "doublet", "Mo(C2H4)(CO)2⁻": "doublet"}, "in_ωB97M-V_eV": {"adiabatic ionisation energy": 6.99, "adiabatic electron affinity": 0.97}}, {"species": "CO", "name": "carbon monoxide", "spins": {"CO": "singlet", "CO⁺": "doublet"}, "in_ωB97M-V_eV": {"adiabatic ionisation energy": 14.21}, "notes": ["No form of CO⁻ was found that holds its electron and lies less than 1 eV above CO, in ωB97X-D3(BJ) and without zero-point energy."]}], "thresholds": [{"bond dissociation energy at 0 K": "Mo(C2H4)(CO)3 → Mo(C2H4)(CO)2 + CO", "eV": {"ωB97M-V": 1.75, "PBE0-D3(BJ)": 2.04, "r²SCAN-D4": 2.16, "B2GP-PLYP-D3(BJ)": 2.01, "CCSD(T)": 1.84}, "agreement": "They agree on its sign, and span 0.41 eV (23% of ωB97M-V's).", "of_which_eV": {"zero-point": -0.09, "spin–orbit": 0.0}}, {"dissociative ionisation": "e⁻ + Mo(C2H4)(CO)3 → Mo(C2H4)(CO)2⁺ + CO + 2 e⁻", "eV": {"ωB97M-V": 8.74, "PBE0-D3(BJ)": 9.26, "r²SCAN-D4": 9.45, "B2GP-PLYP-D3(BJ)": 9.42, "CCSD(T)": 9.12}, "agreement": "They agree on its sign, and span 0.71 eV (8% of ωB97M-V's).", "of_which_eV": {"zero-point": -0.09, "spin–orbit": 0.0}, "dissociation_energy_of_Mo(C2H4)(CO)3⁺_into_these_in_ωB97M-V_eV": 1.49}, {"dissociative ionisation": "e⁻ + Mo(C2H4)(CO)3 → Mo(C2H4)(CO)2 + CO⁺ + 2 e⁻", "eV": {"ωB97M-V": 15.96, "PBE0-D3(BJ)": 16.02, "r²SCAN-D4": 15.99, "B2GP-PLYP-D3(BJ)": 16.04, "CCSD(T)": 15.83}, "agreement": "They agree on its sign, and span 0.21 eV (1% of ωB97M-V's).", "of_which_eV": {"zero-point": -0.08, "spin–orbit": 0.0}, "dissociation_energy_of_Mo(C2H4)(CO)3⁺_into_these_in_ωB97M-V_eV": 8.71}, {"dissociative attachment": "e⁻ + Mo(C2H4)(CO)3 → Mo(C2H4)(CO)2⁻ + CO", "eV": {"ωB97M-V": 0.78, "PBE0-D3(BJ)": 0.98, "r²SCAN-D4": 1.0, "B2GP-PLYP-D3(BJ)": 0.93, "CCSD(T)": 0.73}, "agreement": "They agree on its sign, and span 0.27 eV (35% of ωB97M-V's).", "of_which_eV": {"zero-point": -0.17, "spin–orbit": 0.0}, "dissociation_energy_of_Mo(C2H4)(CO)3⁻_into_these_in_ωB97M-V_eV": 2.23}, {"ion pair": "e⁻ + Mo(C2H4)(CO)3 → Mo(C2H4)(CO)2⁻ + CO⁺ + e⁻", "eV": {"ωB97M-V": 14.99, "PBE0-D3(BJ)": 14.96, "r²SCAN-D4": 14.83, "B2GP-PLYP-D3(BJ)": 14.96, "CCSD(T)": 14.73}, "agreement": "They agree on its sign, and span 0.26 eV (2% of ωB97M-V's).", "of_which_eV": {"zero-point": -0.16, "spin–orbit": 0.0}}]}], "notes": ["In ωB97M-V the lowest dissociative ionisation here is e⁻ + Mo(C2H4)(CO)3 → Mo(C2H4)(CO)2⁺ + CO + 2 e⁻, at 8.74 eV. It's the lowest in the other methods too.", "In ωB97M-V the lowest dissociative attachment here is e⁻ + Mo(C2H4)(CO)3 → Mo(CO)3⁻ + C2H4, at 0.17 eV. It's the lowest in the other methods too."]}, "structures": [{"species": "Mo(C2H4)(CO)3", "spin": "singlet", "spins_relaxed": ["singlet", "triplet", "quintet"], "starts_relaxed": {"by the learned potential": 38, "by DFT": 9}, "in_ωB97X-D3(BJ)": {"parts": [{"part": "Mo", "count": 1, "Hirshfeld_charge_e": 0.4}, {"part": "C2H4", "count": 1, "distances_Å": {"Mo–C": [2.251, 2.359]}, "Hirshfeld_charge_e": 0.0}, {"part": "CO", "count": 1, "distances_Å": {"Mo–C": 1.912}, "Hirshfeld_charge_e": -0.17}, {"part": "CO", "count": 1, "distances_Å": {"Mo–C": 2.015}, "Hirshfeld_charge_e": -0.09}, {"part": "CO", "count": 1, "distances_Å": {"Mo–C": 1.93}, "Hirshfeld_charge_e": -0.14}], "angles_degrees": {"C–Mo–C": [87, 88, 89], "C–Mo–C2H4": [93, 98, 173]}, "zero_point_energy_eV": 2.144, "atoms_Å": "Mo 0.000 0.000 0.000; C 1.566 -1.758 -0.146; C 1.513 -1.017 -1.321; H 1.021 -2.701 -0.048; H 2.378 -1.606 0.571; H 2.298 -0.273 -1.527; H 0.957 -1.383 -2.192; C -1.492 -1.195 -0.039; O -2.360 -1.960 -0.066; C -1.234 1.439 0.684; O -1.947 2.231 1.109; C 0.259 -0.545 1.834; O 0.398 -0.890 2.926"}}, {"species": "Mo(C2H4)(CO)3⁺", "spin": "doublet", "⟨S²⟩_in_ωB97M-V": 0.75, "spins_relaxed": ["doublet", "quartet"], "electronic_energies_of_other_low_spins_over_this_one_eV": {"quartet": {"ωB97M-V": 0.23, "PBE0-D3(BJ)": 0.33, "r²SCAN-D4": 0.48, "B2GP-PLYP-D3(BJ)": 0.44}}, "starts_relaxed": {"by the learned potential": 50, "by DFT": 5}, "in_ωB97X-D3(BJ)": {"parts": [{"part": "Mo", "count": 1, "Hirshfeld_charge_e": 0.58, "Hirshfeld_spin": 0.76}, {"part": "C2H4", "count": 1, "distances_Å": {"Mo–C": [2.243, 2.417]}, "Hirshfeld_charge_e": 0.2, "Hirshfeld_spin": 0.02}, {"part": "CO", "count": 2, "distances_Å": {"Mo–C": 1.972}, "Hirshfeld_charge_e": 0.03, "Hirshfeld_spin": 0.05}, {"part": "CO", "count": 1, "distances_Å": {"Mo–C": 2.14}, "Hirshfeld_charge_e": 0.16, "Hirshfeld_spin": 0.11}], "angles_degrees": {"C–Mo–C": [82, 90], "C–Mo–C2H4": [95, 175]}, "zero_point_energy_eV": 2.135, "atoms_Å": "Mo 0.000 0.000 0.000; C 1.388 -1.957 -0.292; C 1.637 -0.954 -1.200; H 0.739 -2.802 -0.543; H 2.004 -2.076 0.605; H 2.482 -0.263 -1.053; H 1.205 -0.996 -2.212; C -1.398 -1.360 0.292; O -2.178 -2.163 0.492; C -1.386 1.527 0.572; O -2.129 2.303 0.908; C 0.366 -0.357 1.904; O 0.561 -0.605 2.997"}}, {"species": "Mo(C2H4)(CO)3⁻", "spin": "doublet", "⟨S²⟩_in_ωB97M-V": 0.76, "spins_relaxed": ["doublet", "quartet"], "starts_relaxed": {"by the learned potential": 28, "by DFT": 3}, "in_ωB97X-D3(BJ)": {"parts": [{"part": "Mo", "count": 1, "Hirshfeld_charge_e": 0.26, "Hirshfeld_spin": 0.35}, {"part": "C2H4", "count": 1, "distances_Å": {"Mo–C": [2.238, 2.275]}, "Hirshfeld_charge_e": -0.36, "Hirshfeld_spin": 0.29}, {"part": "CO", "count": 1, "distances_Å": {"Mo–C": 1.902}, "Hirshfeld_charge_e": -0.31, "Hirshfeld_spin": 0.08}, {"part": "CO", "count": 1, "distances_Å": {"Mo–C": 1.979}, "Hirshfeld_charge_e": -0.32, "Hirshfeld_spin": 0.3}, {"part": "CO", "count": 1, "distances_Å": {"Mo–C": 1.936}, "Hirshfeld_charge_e": -0.26, "Hirshfeld_spin": -0.02}], "angles_degrees": {"C–Mo–C": [87, 89, 94], "C–Mo–C2H4": [102, 110, 156]}, "zero_point_energy_eV": 2.066, "atoms_Å": "Mo 0.000 0.000 0.000; C 1.765 -1.413 -0.257; C 1.422 -0.820 -1.521; H 1.510 -2.458 -0.048; H 2.657 -1.061 0.279; H 2.080 -0.034 -1.924; H 0.929 -1.420 -2.295; C -1.637 -0.956 -0.149; O -2.625 -1.585 -0.246; C -1.046 1.619 0.446; O -1.642 2.573 0.773; C 0.077 -0.604 1.837; O 0.094 -1.007 2.932"}}], "notes_on_the_results": {"doubts": ["ωB97M-V is 0.38 eV from CCSD(T) for e⁻ + Mo(C2H4)(CO)3 → Mo(C2H4)(CO)2⁺ + CO + 2 e⁻ (and over 0.35 eV for 1 more threshold), so the main value is unsure.", "The quartet of Mo(C2H4)(CO)2⁺ lies too close to its doublet to be sure of its spin."]}, "run_times": ["search over shapes, conformers and spins, with the learned potential OrbMol-v2, 2 runs (11 to 13 atoms): 39 to 65 s each on 4 vCPUs (AMD EPYC).", "ωB97X-D3(BJ) relaxations of a neutral species, with its vibrations, and its single points in four functionals and with spin–orbit coupling, and its ions at that structure, its Hartree–Fock orbitals and its dipole in small fields, in PySCF, 3 runs (7 to 13 atoms): 567 to 1,827 s each on 8 vCPUs (AMD EPYC, Intel Xeon).", "CCSD(T) in a quadruple-zeta basis, in PySCF, 6 runs (13 atoms): 1,055 to 9,579 s each on 32 vCPUs (AMD EPYC).", "search over the ions' shapes, conformers and spins, with the learned potential OrbMol-v2, 4 runs (6 to 13 atoms): 25 to 81 s each on 4 vCPUs (AMD EPYC, Intel Xeon).", "ωB97X-D3(BJ) relaxations of a cation, with its vibrations, and its single points in four functionals and with spin–orbit coupling, in PySCF, 3 runs (7 to 13 atoms): 955 to 1,726 s each on 8 vCPUs (AMD EPYC, Intel Xeon).", "ωB97X-D3(BJ) relaxations of an anion, with its vibrations, and its single points in four functionals and with spin–orbit coupling, in PySCF, 3 runs (7 to 13 atoms): 1,132 to 2,219 s each on 8 vCPUs (AMD EPYC, Intel Xeon).", "CCSD(T) in a quadruple-zeta basis, in PySCF, 12 runs (7 to 11 atoms): 230 to 5,484 s each on 16 vCPUs (AMD EPYC, Intel Xeon).", "ωB97X-D3(BJ) relaxations of a neutral species, with its vibrations, and its single points in four functionals and with spin–orbit coupling, and its ions at that structure, its Hartree–Fock orbitals and its dipole in small fields, in PySCF, 2 runs (2 to 6 atoms): 21 to 58 s each on 4 vCPUs (AMD EPYC).", "CCSD(T) in a quadruple-zeta basis, in PySCF, 4 runs (2 to 6 atoms): 7 to 25 s each on 4 vCPUs (AMD EPYC).", "ωB97X-D3(BJ) relaxations of a cation, with its vibrations, and its single points in four functionals and with spin–orbit coupling, in PySCF, 2 runs (2 to 6 atoms): 26 to 63 s each on 4 vCPUs (AMD EPYC).", "ωB97X-D3(BJ) relaxations of an anion, in PySCF, 2 runs (2 to 6 atoms): 14 to 246 s each on 4 vCPUs (AMD EPYC, Intel Xeon)."]}